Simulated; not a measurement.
{"formula": "AgInGeTe4", "space_group": "I-4", "property": "point defect", "of": {"defect": "Ge vacancy"}, "method": {"name": "HSE06 supercell at one k-point, with the atoms held where r²SCAN+rVV10 left them after a search in PBEsol, and corrected for its size", "program": "VASP 6.6.1, with our DFT code for the band gap and the permittivities, our DFT code for the search for higher spins, and pydefect 0.10.1 for the correction"}, "notes": ["Charges from +2 to −4 were calculated, in a supercell of 56 atoms whose images lie 12.3 Å apart. There, at one mean-value k-point, away from Γ, VASP relaxed 44 defect structures with PBEsol, and then, with r²SCAN+rVV10, the best at each charge that the defect held. A relaxation stops, often at its first step in the second functional, once it is predicted to gain under 4 meV more in the first or 8 meV in the second, and that gain is counted. One that runs out of steps may have up to 50 meV left. The size correction (after Kumagai and Oba) uses a static permittivity of 13.3 to 14.3 by axis.", "At a charge of −2 or above, the vacancy's holes can bond the anions around it in many ways. So further starting structures brought those anions together, or moved one towards the empty site. The most promising new structures, if any, were also relaxed in r²SCAN+rVV10, and count where it finds them clearly lower. A still lower one isn't ruled out.", "The remaining notes are on the crystal's structure and ground state.", "r²SCAN+rVV10 puts Cu's and Ag's filled d levels too high, so such a compound's gap is typically 0.6 to 1.1 eV too narrow, and can close.", "With spin–orbit coupling a gap in r²SCAN+rVV10 is usually too narrow, so it needn't be nearer the real one than the gap without."], "caution": "Some of these results are doubtful; see the notes after them.", "structure": {"cell": {"a": 6.145, "c": 11.901}, "sites": [["Ag", "2a", 0, 0, 0], ["In", "2c", 0, 0.5, 0.25], ["Ge", "2b", 0, 0, 0.5], ["Te", "8g", 0.2054, 0.2677, 0.6329]], "relaxed_in": "r²SCAN+rVV10", "starting_structure": "a guess, made by putting other elements into another crystal's structure, and relaxing or resizing it with learned potentials"}, "values": {"host_band_gap_eV": 1.35, "stable_charges": [2, 0, -1, -2], "further_charges_may_be_stable": true, "transition_levels": [{"charges": "+2/0", "above_valence_band_eV": 0.54, "below_conduction_band_eV": 0.81}, {"charges": "0/-1", "above_valence_band_eV": null, "below_conduction_band_eV": null}, {"charges": "-1/-2", "above_valence_band_eV": null, "below_conduction_band_eV": null}]}, "ground_state": {"method": "r²SCAN+rVV10", "program": "our DFT code", "energy_above_hull_meV_per_atom": 0, "magnetic_order": "none"}, "notes_on_the_results": {"notes": ["VASP then ran HSE06 on six of the defect's structures and on the perfect cell, with the atoms held. Those are the states that were stable in r²SCAN or might become so, and the hybrid hasn't tested any other charge. The valence-band top is the perfect cell's highest level, moved by r²SCAN's step from its k-point to the true top, and the gap of 1.3 eV is HSE06's by our DFT code. These values leave out spin–orbit coupling, which narrows the ground state's gap by 0.24 eV.", "A hybrid can put a charge's structures and spins in another order than r²SCAN+rVV10 does, and tends to favour bonds between anions. So any other one that r²SCAN+rVV10 had relaxed was to be repeated too, if by r²SCAN+rVV10's differences of energy it would come within 0.2 eV of being stable in HSE06, within 0.5 eV at a charge that HSE06 hadn't yet run, or within 0.8 eV where it has more such bonds than r²SCAN+rVV10's choice. That added four runs, at a charge of 0, −1 and −2, but none of them changes the stable states.", "As the Fermi level rises through the gap, the defect's charge goes from +2 to 0, then −1, then −2. (+2/0) lies 0.54 eV above the valence-band top and 0.81 eV below the conduction-band bottom. It takes more than one electron at once (negative U), and there the charge +1 lies 0.22 eV higher.", "At a charge of −2, one Te atom nearby moves 1.2 Å towards the site, and then has 1 Ag at 2.80 Å, 1 In at 2.85 Å and 1 Te at 2.90 Å. At a charge of −1, with one unpaired electron and 78% of the atoms' spin on two Te, one Te atom nearby moves 1.4 Å towards the site, and then has 3 Te at 2.84 to 3.42 Å and 1 In at 2.96 Å. At a charge of 0, one Te atom nearby moves 2.0 Å, into the empty site, and then has 3 Te at 2.87 to 3.11 Å and 1 In at 3.17 Å. At a charge of +2, one Te atom nearby moves 2.3 Å, into the empty site, and then has 3 Te at 2.85 Å.", "Where a closed shell's last filled and first empty orbitals lay close in energy and were at least partly localised, our DFT code relaxed it in r²SCAN+rVV10 both without spin and as a triplet. For the charge of −2, where they lay 0.51 eV apart, the triplet lies 0.06 eV higher than the closed shell. So the spin at −2 is unsure in r²SCAN+rVV10. Our DFT code then ran HSE06 on both spins, each held at its own structure in r²SCAN+rVV10. In HSE06 the triplet at −2 is 0.20 eV higher than the closed shell. No state with opposed spins and no net moment was sought.", "At a charge of 0 and +2 it has in effect become Te on Ge's site beside a vacancy of Te. No barrier to that change was calculated, so a plain vacancy may persist, with other levels. Only the nearest neighbours are listed, so longer bonds may be left out.", "The study in r²SCAN has these doubts, which the hybrid hasn't tested. With the Fermi level at the conduction-band bottom, In on Ge's site and a distant vacancy of In together cost 1.3 eV less, so there this vacancy may turn into such a pair.", "The charge −1 is stable by only 0.04 eV, which is within this method's error, so it may not be stable at all.", "Separate calculations, on this crystal or similar ones, suggest that, at a charge of −2, −3 or −4, the vacancy may have a lower structure than this search found, in which an atom of another element has left its own site for the empty one. So the values that this is estimated to change most aren't given, and others may be off by some tenths of an eV. The other values and notes are for the structures that were found, which may persist behind a barrier that wasn't calculated."], "on_the_method": {"known_error": "This sort of defect wasn't checked systematically, but donors' levels deeper than 0.1 eV were 0.3 eV from measured ones on average, and anion vacancies' 0.5 eV."}}, "run_times": {"this_property": ["Our DFT code, r²SCAN single point, 2 runs (7 atoms): 10 s (4×4×4 k-mesh) and 28 s (200 k-points) on 4 vCPUs (AMD EPYC).", "Our DFT code, r²SCAN single point with band energies, 2 runs (7 atoms, 5×5×5 k-mesh): 14 s (bands at 6 k-points) and 27 s (bands at 87 k-points) on 4 vCPUs (AMD EPYC).", "Our DFT code, HSE06 single point with band energies (7 atoms, 75 k-points, bands at 2 k-points): 72 s on 16 vCPUs (AMD EPYC).", "Our DFT code, HSE06 single point (7 atoms, 75 k-points): 80 s on 16 vCPUs (AMD EPYC).", "Our DFT code, r²SCAN single point with band energies (7 atoms, 75 k-points, bands at 4 k-points): 8 s on 4 vCPUs (AMD EPYC).", "Our DFT code, r²SCAN DFPT Γ-point phonons, permittivity and Born charges with their ground state (7 atoms, 5×5×5 k-mesh, 7×7×7 k-mesh for the density and further k-points of its own for the field's response): 2.8 min on 16 vCPUs (AMD EPYC).", "pydefect, finite-size charge corrections, 50 runs: 2 to 5 s each on 4 vCPUs, summing to 2.0 min.", "Our DFT code, r²SCAN+rVV10 relaxation of a supercell's atoms, to compare its spins, 2 runs (55 atoms, 1 k-point): 3.0 min (3 steps) and 19 min (spin-polarised, 7 steps) on 4 vCPUs (Intel Xeon).", "Our DFT code, HSE06 single point of a supercell, to compare its spins, 2 runs (55 atoms, 1 k-point): 3.9 min and 9.0 min (spin-polarised) on 4 vCPUs (Intel Xeon).", "Its runs, timed or not, include those on the perfect crystal, and the semilocal search for the defect's structures."]}}